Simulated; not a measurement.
{"formula": "CuMnO2", "space_group": "C2/m", "property": "the gap and the moments in a hybrid functional", "method": {"name": "a hybrid functional, starting from the crystal as relaxed in r²SCAN+U (U = 1.7 eV on Mn)", "program": "dft", "settings": {"hybrid": "B3LYP"}, "run_in": "B3LYP", "as_run": ["The DFT code calculated the crystal as relaxed in r²SCAN+U, with no atom moved and in its magnetic order, in B3LYP, which has 20% exact exchange at every range, with parameters fitted to molecules."], "in_general": "Bands and any moments are made self-consistent in the hybrid from the ground state's magnetic order, with atoms held and without spin–orbit coupling. The less a crystal screens, the more exact exchange it needs. In our tests against 125 nonmagnetic solids' measured gaps, HSE06 was mostly nearer where PBE0 gave under 5 eV, which averaged 0.5 too wide. PBE0 was nearer above. Beyond 6.5 eV both fell short. The DFT code gives the levels and the moments, and our own scripts find the band edges among them."}, "notes": ["The DFT code calculated the crystal as relaxed in r²SCAN+U, with no atom moved and in its magnetic order, in B3LYP, which has 20% exact exchange at every range, with parameters fitted to molecules."], "structure": {"cell": {"a": 5.617, "b": 2.895, "c": 5.87, "beta": 103.99}, "sites": [["Cu", "2a", 0, 0, 0], ["Mn", "2d", 0, 0.5, 0.5], ["O", "4i", 0.0937, 0, 0.3197]], "relaxed_in": "r²SCAN+U (U = 1.7 eV on Mn)", "starting_structure": "a calculated one from the Materials Project"}, "values": {"band_gap_by_B3LYP_in_eV": 2.39}, "notes_on_the_results": {"notes": ["Band gap (B3LYP): 2.39 eV, indirect. The least direct gap is 2.81 eV. That is in the zone of the magnetic cell, which is twice as large as the crystal's primitive cell and folds its bands. r²SCAN+U's own gap is 0.75 eV, and its least direct gap is 1.12 eV.", "Moments in B3LYP: Mn 3.31 (3.39 before) μB, with a net moment of 0.00 μB per formula unit."]}, "run_times": {"this_calculation": ["B3LYP single point (8 atoms, 72 k-points, spin-polarised): 12 s on 16 vCPUs (AMD EPYC).", "B3LYP single point with band energies (8 atoms, 72 k-points, bands at 8 k-points, spin-polarised): 15 s on 16 vCPUs (AMD EPYC).", "Together these used 7.2 vCPU-minutes."]}}